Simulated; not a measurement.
{"formula": "K3LuSi2O7", "space_group": "P6_3/mmc", "property": "electronic permittivity and Born charges", "method": {"name": "HSE06 perturbation theory, with the ions held, on the structure from r²SCAN", "program": "dft", "known_error": "In our tests of HSE06 on 19 crystals without moments, the electronic permittivity was typically 2% from the measured one, and at worst 35% too low."}, "notes": ["The indices and the reflectance, at normal incidence, hold well below the gap and above the vibrations, and the polarisability is by Clausius and Mossotti's relation. A single permittivity is a mean over directions, and the single index and the reflectance follow from the mean electronic permittivity. The principal indices are listed lowest first, and the birefringence is their spread.", "Tensors have x along a and y in the plane of a and b, and a Born tensor is that of the atom at its site's listed position, with a row for each direction of the field. An element's sites are numbered in the structure's order.", "The remaining notes are on the crystal's structure and ground state.", "The gap in r²SCAN is typically 20 to 30% too narrow, by our tests."], "caution": "Some of these results are doubtful; see the notes after them.", "structure": {"cell": {"a": 5.723, "c": 13.979}, "sites": [["K", "2b", 0, 0, 0.25], ["K", "4f", "1/3", "2/3", 0.5892], ["Lu", "2a", 0, 0, 0], ["Si", "4f", "1/3", "2/3", 0.1318], ["O", "2c", "1/3", "2/3", 0.25], ["O", "12k", 0.1781, 0.3562, 0.0952]], "relaxed_in": "r²SCAN", "starting_structure": "a measured one from the Crystallography Open Database"}, "values": {"electronic_permittivity": 2.56, "refractive_index": 1.6, "principal_refractive_indices": [1.593, 1.603, 1.603], "birefringence": 0.01, "reflectance_below_the_gap": 0.053, "electronic_polarisability_Å3_per_formula_unit": 16.2, "electronic_permittivity_tensor": [[2.57, 0, 0], [0, 2.57, 0], [0, 0, 2.54]], "born_charges_e": [{"site": "K1", "mean": 1.18, "tensor": [[1.04, 0, 0], [0, 1.04, 0], [0, 0, 1.46]]}, {"site": "K2", "mean": 1.15, "tensor": [[1.25, 0, 0], [0, 1.25, 0], [0, 0, 0.94]]}, {"site": "Lu", "mean": 3.79, "tensor": [[3.93, 0, 0], [0, 3.93, 0], [0, 0, 3.52]]}, {"site": "Si", "mean": 3.24, "tensor": [[3.11, 0, 0], [0, 3.11, 0], [0, 0, 3.51]]}, {"site": "O1", "mean": -2.02, "tensor": [[-1.17, 0, 0], [0, -1.17, 0], [0, 0, -3.72]]}, {"site": "O2", "mean": -1.96, "tensor": [[-1.43, 0, 0], [0, -2.74, -0.63], [0, -0.57, -1.69]]}]}, "ground_state": {"method": "r²SCAN", "program": "dft", "energy_above_hull_meV_per_atom": 0, "magnetic_order": "none"}, "notes_on_the_results": {"notes": ["The structure's stability wasn't tested in HSE06. In r²SCAN a vibration at Γ is imaginary, at 34i cm⁻¹."]}, "run_times": {"this_property": ["HSE06 single point (26 atoms, 18 k-points): 22 s on 16 vCPUs (AMD EPYC).", "HSE06 DFPT permittivity and Born charges with their ground state (26 atoms, 18 k-points, further k-points of its own for the field's response): 65 s on 32 vCPUs (AMD EPYC).", "Together these used 41 vCPU-minutes."]}}